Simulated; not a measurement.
{"series": "EtCpH* → (EtCp)* + H* (EtCpH is 1-ethylcyclopentadiene, C7H10) (EtCp is ethylcyclopentadienyl, C7H9) on NiSi₂(111)", "what_changes": "the layer that covers the face", "about": "These values are gathered from the members' own records, and the series may have further members that aren't given here. A pair of members is compared in the methods that have both. The methods disagree on it if two put it in opposite orders, each by more than any stated margin, and it's otherwise too close to tell if one is within that margin. Signs are counted likewise. A percentage is null where the mean size is within the margin. Agreement between methods doesn't show that they're right.", "quantities": [{"quantity": "the top above the free molecule, in eV", "methods_and_checks": ["Plane-wave PAW DFT. rev-vdW-DF2 made the structures and vibrations, from starts that learned potentials proposed, and r²SCAN+rVV10, optB88-vdW and RPBE are single points on those structures. optB88-vdW is close kin to rev-vdW-DF2, so their agreement shows little. RPBE has no dispersion, so it binds large fragments too weakly, to the slab and to each other. A star marks what is adsorbed. Energies are electronic, with no zero-point energy unless they say so. PET-MAD ran with D3 dispersion. A covered cell keeps its whole layer, and no barrier to getting through that is counted. Against 15 barriers of small molecules on Ru, Rh, Ir and NiAl, derived from measurements (three are those of functionals that match molecular beams, one of them RPBE), the mean absolute error was 0.41 eV (46% of the mean size) in rev-vdW-DF2, 0.50 (55%) in r²SCAN+rVV10, 0.35 (39%) in optB88-vdW and 0.16 (18%) in RPBE. On average rev-vdW-DF2 put the 7 from the gas 0.56 eV (77%) too low, the 5 splittings on the surface 0.29 eV (31%) too low and the 3 recombinations 0.28 eV (22%) too high. In rev-vdW-DF2, 29 differences between them of over 0.2 eV (0.87 on average) were 58% off, and 86% had the right sign. So rev-vdW-DF2 missed our pass mark (0.2 eV and 25%, with differences under 50% off and 85% right in sign). RPBE met it. Trends between faces are barely tested. No measured case had a halogen, a precursor or a large ligand, or was on Mo or a silicide. That check is of clean faces. Among spectators only two values were checked, water's binding among O on Ru and CO's barrier to burning among O on Rh (with 0.44 of a layer, against the measured 0.5), and the mean absolute error was 0.18 eV (20% of the mean size) in rev-vdW-DF2, 0.33 (37%) in r²SCAN+rVV10, 0.18 (21%) in optB88-vdW and 0.27 (30%) in RPBE. These are too few for a pass."], "members": [{"member": "none", "rev-vdW-DF2": -0.38, "r²SCAN+rVV10": -0.52, "optB88-vdW": -0.43, "RPBE": 0.72}, {"member": "Si*, 15 in the cell, or 13.0 a nm²", "note": "Its own record lists doubts.", "rev-vdW-DF2": -0.22, "r²SCAN+rVV10": -0.18, "optB88-vdW": -0.4, "RPBE": 1.01}], "agreement": {"margin": 0.05, "all methods but RPBE": {"on_each_member's_sign": {"agree": 2, "disagree": 0}, "on_each_pair's_order": {"agree": 0, "disagree": 0, "too_close_to_tell": 1}}, "all methods": {"on_each_member's_sign": {"agree": 0, "disagree": 2}, "on_each_pair's_order": {"agree": 0, "disagree": 0, "too_close_to_tell": 1}}, "r²SCAN+rVV10 against rev-vdW-DF2": {"on_each_member's_sign": {"agree": 2, "disagree": 0}, "on_each_pair's_order": {"agree": 1, "disagree": 0}, "mean_difference": -0.05, "mean_absolute_difference_as_percent_of_the_mean_size": 30.0, "mean_absolute_difference_in_changes_between_members_as_percent_of_their_mean_size": 112.5}, "optB88-vdW against rev-vdW-DF2": {"on_each_member's_sign": {"agree": 2, "disagree": 0}, "on_each_pair's_order": {"agree": 0, "disagree": 0, "too_close_to_tell": 1}, "mean_difference": -0.115, "mean_absolute_difference_as_percent_of_the_mean_size": 38.3, "mean_absolute_difference_in_changes_between_members_as_percent_of_their_mean_size": 81.3}, "RPBE against rev-vdW-DF2": {"on_each_member's_sign": {"agree": 0, "disagree": 2}, "on_each_pair's_order": {"agree": 1, "disagree": 0}, "mean_difference": 1.17, "mean_absolute_difference_as_percent_of_the_mean_size": 388.3, "mean_absolute_difference_in_changes_between_members_as_percent_of_their_mean_size": 81.2}}}]}